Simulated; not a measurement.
{"formula": "PaSnBr6", "space_group": "C2/m", "property": "altermagnetism and spin splitting", "method": {"name": "r²SCAN+rVV10", "program": "dft", "known_error": "Its classing of a given order agreed with a second analysis for all 137 antiferromagnets in our tests, so it is as sure as the calculated order and structure."}, "notes": ["These values belong to the calculated collinear order, which may well not be the real one, and another order would have others.", "The values leave out spin–orbit coupling.", "The remaining notes are on the crystal's structure and ground state.", "Few compounds of Pa have been made, so a missing competing phase is likelier than usual.", "A partly filled 5f shell has several states in r²SCAN, and a calculation can end in one that is up to 0.1 eV per atom above the lowest, with another gap and another ranking of the magnetic orders.", "The moments on protactinium are the spins alone, without the orbital moment, which opposes the spin and is usually as large or larger. The real moments on protactinium, and their order, may be quite different, or they may vanish.", "r²SCAN puts the filled 5f levels of protactinium too high and the empty ones too low, so the real gap may be much wider than r²SCAN's, as it was by 1.5 to 2 eV in our tests of three dioxides.", "With spin–orbit coupling a gap in r²SCAN+rVV10 is usually too narrow, so it needn't be nearer the real one than the gap without.", "r²SCAN+rVV10 can choose the wrong magnetic order, or give one to a crystal that really has none."], "caution": "The crystal's structure or ground state is in some doubt; see the notes after the results.", "values": {"is_altermagnet": false, "largest_spin_moment_within_a_sphere_μB": 0.97}, "structure": {"cell": {"a": 7.171, "b": 11.615, "c": 7.13, "beta": 106.69}, "sites": [["Pa", "2a", 0, 0, 0], ["Sn", "2d", 0, 0.5, 0.5], ["Br", "4i", 0.2537, 0, 0.7684], ["Br", "8j", 0.2319, 0.1668, 0.2456]], "relaxed_in": "r²SCAN+rVV10", "starting_structure": "a calculated one from the Alexandria database"}, "ground_state": {"method": "r²SCAN+rVV10", "program": "dft", "energy_above_hull_meV_per_atom": 30, "magnetic_order": "antiferromagnetic", "kind_of_order_is_decided_in_this_method": false}, "notes_on_the_results": {"notes": ["In the calculated order, spins are parallel out to 6.83 Å, and opposed in all of the Pa–Pa pairs at 7.13 Å and in none at 7.17 Å. The real crystal's pattern can be another.", "It isn't an altermagnet, since a translation takes one spin's atoms to the other's, which makes the two spins' bands the same at every k-point. None of the orders that were searched is one.", "The remaining notes are on the crystal's structure and ground state.", "The magnetic order is undecided, since the lowest states are too close to rank with confidence.", "The gap depends on the order: in r²SCAN+rVV10 and on the same k-points, another state, with a net moment of 1.0 μB per formula unit, has a gap that is 0.13 eV narrower."]}}